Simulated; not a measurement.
{"formula": "Pb5ZrTi4O15", "space_group": "Cmm2", "property": "point defect", "of": {"defect": "Pb on Zr's site"}, "method": {"name": "r²SCAN supercell at one k-point, searched from several starting structures in PBEsol, relaxed in VASP, given its energies by single points in our DFT code, corrected for its size, and set against HSE06's band edges", "program": "VASP 6.6.1 for the supercells' structures, with our DFT code for their energies, our DFT code for the band edges and the permittivity, and pydefect 0.10.1 for the correction", "known_error": "This sort of defect wasn't checked systematically, but donors' levels deeper than 0.1 eV were 0.4 eV from measured ones on average, and anion vacancies' 0.6 eV; formation energies were 0.5 eV off for Schottky and Frenkel pairs, nearly all in halides, and a like calculation of neutral oxygen vacancies was 0.8 eV off. All those tests but the oxygen vacancies' had VASP's energies for the supercells, and not our DFT code's. The cells weren't relaxed again in our DFT code, which would usually change the energies only slightly. A capture's relaxation and emission peak are more sensitive to that."}, "notes": ["Charges from +2 to −2 were calculated, in a supercell of 100 atoms whose images lie 10.4 Å apart. There, at one mean-value k-point, away from Γ, VASP relaxed 18 defect structures with PBEsol, and then, with r²SCAN, the best at each charge that the defect held. A relaxation stops, often at its first step in the second functional, once it is predicted to gain under 4 meV more in the first or 8 meV in the second, and that gain is counted. One that runs out of steps may have up to 50 meV left. The size correction (after Kumagai and Oba) uses a static permittivity of 19 to 84 by axis.", "An electron that might trap itself beside it wasn't sought. Only the nearest neighbours are listed, so longer bonds may be left out. In such a compound of Pb and Ti, HSE06's gap may be too wide as well as too narrow, and the levels' depths err with it. The edges' error also passes into the formation energies of charged states, and of those with a shallow or localised carrier.", "The remaining notes are on the crystal's structure and ground state.", "The gap in r²SCAN is typically 20 to 30% too narrow, by our tests."], "caution": "Some of these results are doubtful; see the notes after them.", "values": {"host_band_gap_eV": 3.21, "stable_charges": [0, -2], "transition_levels": [{"charges": "0/-2", "above_valence_band_eV": 1.83, "below_conduction_band_eV": 1.38}], "formation_energy_with_fermi_level_at_valence_band_top_eV": {"0": 0.81, "-1": 2.86, "-2": 4.47}, "formation_energy_with_fermi_level_in_mid_gap_eV": 0.81, "growth_for_these_energies": {"favours_the_defect": "most", "chemical_potentials_from_elements_at_0_K_eV": {"Pb": -1.4, "Zr": -9.03}, "in_equilibrium_with": ["the phases into which the crystal would decompose, in its place", "O₂ gas at 1000 K and 1 bar", "solid PbO from the Materials Project", "solid ZrO₂ from the Materials Project"]}, "opposite_growth": {"chemical_potentials_from_elements_at_0_K_eV": {"Pb": 0.0, "Zr": -6.24}, "in_equilibrium_with": ["the phases into which the crystal would decompose, in its place", "elemental Pb", "solid PbO from the Materials Project", "solid ZrO₂ from the Materials Project"], "adds_to_formation_energy_eV": 1.4}, "capture_of_a_carrier": {"charge_before": -2, "captures": "hole", "zero_phonon_line_eV": 1.61, "relaxation_energy_eV": 0.84, "mean_phonon_energy_meV": 68, "huang_rhys_factor": 12.3, "classical_barrier_to_nonradiative_capture_eV": 0.18, "emission_peak_if_radiative_eV": 0.77, "emission_width_at_300_K_eV": 0.6}}, "structure": {"cell": {"a": 5.526, "b": 27.645, "c": 4.381}, "sites": [["Pb", "2a", 0, 0, 0], ["Pb", "4e", 0, 0.2004, -0.0056], ["Pb", "4e", 0, 0.3974, 0.9962], ["Zr", "2b", 0, 0.5, 0.4433], ["Ti", "4e", 0, 0.1025, 0.4478], ["Ti", "4e", 0, 0.2991, 0.4461], ["O", "2b", 0, 0.5, 0.8924], ["O", "4c", 0.25, 0.25, 0.3507], ["O", "4e", 0, 0.103, 0.8459], ["O", "4e", 0, 0.2997, 0.8443], ["O", "8f", 0.2403, 0.0529, 0.3517], ["O", "8f", 0.2484, 0.3485, 0.3477]], "relaxed_in": "r²SCAN", "starting_structure": "a calculated one from the Materials Project"}, "ground_state": {"method": "r²SCAN", "program": "our DFT code", "energy_above_hull_meV_per_atom": 10, "magnetic_order": "none"}, "notes_on_the_results": {"notes": ["Aligned by the mean electrostatic potential, HSE06's valence-band top lies 0.38 eV below r²SCAN's, and its conduction-band bottom 0.53 eV above r²SCAN's, whose gap is 2.29 eV with the supercell's settings. These values leave out spin–orbit coupling, which narrows the ground state's gap by 0.03 eV. Unless it is said below, a deep level stays put while those edges move, so its depth changes by that edge's shift.", "The formation energies and levels are from single points in our DFT code with r²SCAN, at the same k-point, on the structures that VASP relaxed: the perfect cell's and the defect's at charges of +2, +1, 0, −1 and −2. The elements' energies are our DFT code's too, as the chemical potentials are. The structures, the spins, the orbitals that decide which states count and the relaxation that follows a capture are VASP's. So are r²SCAN's own gap and band edges above.", "The level (0/−2) takes more than one electron at once (negative U), and there the charge −1 lies 0.21 eV higher.", "At a charge of 0, it has 6 O at 2.07 to 2.39 Å, where Zr had 6 O at 1.97 to 2.41 Å. At a charge of −2, it has 6 O at 2.27 to 2.71 Å, where Zr had 6 O at 1.97 to 2.41 Å.", "These energies put the crystal 10 meV per atom above its competing phases of other formulas, which is within the functional's error, so it is taken as level with them, which narrows the chemical potentials' range or fixes them.", "At a charge of −2 the defect can capture a hole from the valence-band top, which frees 1.61 eV. The atoms then move, by 2.4 amu^½ Å in mass-weighted distance, and give 0.84 eV to phonons, so the emission peaks at 0.77 eV. Of that relaxation, 0.23 eV is the correction for the cell's size, mostly for the ions' polarisation beyond it. The motion and its forces are only those within the cell. By the forces that set off that motion, the phonons' mean energy is 68 meV, and so the Huang–Rhys factor is 12. That makes the band 0.56 eV wide at half its height in the cold, and 0.60 eV at 300 K. The two states' parabolas cross 0.18 eV up, which is the classical barrier to capture without light. Any error in HSE06's gap passes into these energies. This capture is at the level (−1/−2), 1.61 eV above the valence-band top and 1.60 eV below the conduction-band bottom. That isn't among the levels above, since the state at a charge of −1 misses being stable by 0.21 eV where it comes nearest. In that state, with one unpaired electron and 44% of the atoms' spin on one Pb and one O, it has 6 O at 2.16 to 2.60 Å, where Zr had 6 O at 1.97 to 2.41 Å. Stiff modes rule the phonons' mean energy, so the Huang–Rhys factor is a lower bound. In our tests in GaN, this method's emission peaks were 0.15 to 0.9 eV too low.", "With the Fermi level at the valence-band top, the formation energy is 2.43 eV at a charge of +2 and 3.23 eV at +1. By these runs those charges are never stable, and in a larger cell the defect may not keep them.", "O₂ is taken as no richer than at 1000 K and 1 bar, and all else is at 0 K. With the Fermi level less than 0.97 eV below the conduction-band bottom its energy is below zero, so it would form until it had pushed the Fermi level back."]}, "run_times": {"this_property": ["Our DFT code, r²SCAN single point (25 atoms, 30 k-points): 22 s on 4 vCPUs (AMD EPYC).", "Our DFT code, HSE06 single point with band energies (25 atoms, 30 k-points, bands at 4 k-points): 4.1 min on 16 vCPUs (AMD EPYC).", "Our DFT code, r²SCAN single point with band energies (25 atoms, 72 k-points, bands at 4 k-points): 44 s on 4 vCPUs (AMD EPYC).", "Our DFT code, r²SCAN DFPT Γ-point phonons, permittivity and Born charges with their ground state (25 atoms, 30 k-points, further k-points of its own for the field's response): 2.4 min on 16 vCPUs (AMD EPYC).", "Our DFT code, r²SCAN DFPT Γ-point phonons with their ground state (25 atoms, 100 k-points): 3.1 min on 16 vCPUs (AMD EPYC).", "pydefect, finite-size charge corrections, 27 runs: 2 to 8 s each on 4 vCPUs, summing to 94 s.", "Our DFT code, r²SCAN single point, 6 runs (100 atoms, 1 k-point): from 70 s to 3.7 min (spin-polarised, charged cell) on 4 vCPUs (Intel Xeon), summing to 12 min.", "Its runs, timed or not, include those on the perfect crystal, and any on an element, but not those behind its hull of competing phases."]}}